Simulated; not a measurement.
{"reaction": "[Zr(OH)₄(H₂O)₂] + C₂H₄O₃ ⇌ [Zr(C₂H₂O₃)(OH)₂(H₂O)₃] + H₂O", "what": "Exchange of hydroxide, oxide or water for C₂H₄O₃, to give Zr(IV) with 1 × glycolate, at a net charge of 0", "ligand": {"name": "glycolate", "as_a_neutral_molecule": "C₂H₄O₃", "SMILES_without_its_movable_protons,_and_with_its_donors_numbered": "[O-:1]CC([O-:2])=[O:3]"}, "about": "An equilibrium in water at 25 °C and infinite dilution, of the sort that decides what wet etches, cleans and polishes dissolve and keep in solution. A complex here has one central atom, and is given in its lowest form found, with whatever number of bound waters that has. Ions and ligands are crossed to fill series, so many of these species would really precipitate, polymerise or react further, or form too slowly to be seen, and none of that is considered.", "series": ["Exchange of hydroxide, oxide or water for C₂H₄O₃, to give M(IV) with 1 × glycolate, at a net charge of 0", "Exchange of hydroxide, oxide or water for L, with a charge of 0, to give Zr(IV) with 1 × L, at a net charge of 0", "Exchange of hydroxide, oxide or water for C₂H₄O₃, to give Zr(IV) with n × glycolate, at a net charge of 0", "Exchange of hydroxide, oxide or water for C₂H₄O₃, to give Zr(IV) with 1 × glycolate, at a net charge of q"], "method": {"solvent": "There are two models of the water, both inside a continuum. The fuller one gives each solute 12 explicit outer waters, beyond any that are bound to its centre. The other has no outer waters. The continuum has no hydrogen bonds, and hydrates small or highly charged ions too weakly, so without outer waters a reaction that neutralises charge is often too favourable by many powers of ten.", "structures": "The learned potential OrbMol-v2, with a cheap continuum and corrections from DFT, searched the number of bound waters, the donors, the protons' places, the shape and the conformation. The lowest forms were then relaxed in B3LYP-D4 by PySCF, in C-PCM water with SMD's radii, with def2-SVP on H to F, def2-TZVP on heavier atoms (less the main groups' f functions), and diffuse functions on N, chalcogens and halogens. They were ranked by their free energy in ωB97M-V, the main method, less 8 kJ/mol for each bound water, which is our estimate of its gain from outer waters. The lowest was given outer waters, as were any close second and any likely form with one or two more bound waters, which may last only among outer ones. The lowest of those was then taken, by that method and the potential's vibrations, or by DFT's own where those were in doubt. It's used in every method. The model with no outer waters uses the form from which that cluster was begun, which needn't be its own lowest. Except under its clusters, a species is described below as it is with no outer waters.", "outer_waters": "The learned potential searched about 250 arrangements of the outer waters on that form, and B3LYP-D4 relaxed the whole of the likeliest cluster in which the solute keeps its protons and ligands. Its vibrations are from one-sided differences of DFT's forces, less the potential's estimate of their anharmonic error. A solute X has the chemical potential of X(H₂O)₁₂, less that of (H₂O)₁₂ at a twelfth of the liquid's concentration. One minimum so stands for the liquid's many arrangements. Bound waters may come off as it relaxes, which leaves more than 12 outer ones, and those further ones are subtracted at water's own chemical potential. The solute's conformation isn't searched again among the waters, so it may keep an inner hydrogen bond that they would really open. A free ligand, or an ion with only water's ligands, usually has the mean of two or three independent searches. Any CCSD(T) value with outer waters is ωB97M-V's, plus what CCSD(T) changes in the reaction without them, in which each proton is for this counted as H₃O⁺ less H₂O. There is none if a species has another form among the waters.", "free_energies": "All methods share the terms for nuclear motion: a rigid rotor with B3LYP-D4's unscaled harmonic vibrations, from differences of its forces, with Grimme's free-rotor entropy for modes under about 100 cm⁻¹. Small imaginary wavenumbers, which waters' nearly free turns often give, count as real. The terms include the spin's multiplicity and the symmetry number, which for a complex and its clusters is that of its donors on the nearest ideal polyhedron, halved if it's chiral and its ligand isn't. A linear complex has the whole molecule's, if that is larger. Other forms, conformers and orbital degeneracy aren't counted. Solutes are at 1 mol/L, and water is the pure liquid.", "stand_ins": "So it searched again, with a closed-shell element standing in for the centre, for the outer waters of [Zr(OH)₄(H₂O)₂], and for the outer waters of [Zr(C₂H₂O₃)(OH)₂(H₂O)₃]. DFT relaxed both results with the real element, and the second was taken if it was clearly lower or a new form.", "energies": "Final energies are single points by PySCF, in the def2-TZVPD basis with density fitting, in SMD's continuum of water at 25 °C, with SMD18's radii for Br and I and at least 2 Å for each metal. Elements past Kr have def2's scalar-relativistic core potentials, and there is no other relativity, no spin–orbit coupling and no counterpoise correction. The second continuum is C-PCM, with 1.2 times the van der Waals radii (1.32 Å for H, and at least 2.4 Å for metals) and no surface tensions. The values in a vacuum are on the same structures. There most ions with two or more negative charges don't bind their last electrons, which only the basis holds in. CCSD(T) is a composite estimate of its basis limit in a vacuum, with ωB97M-V's solvation energy added: Hartree–Fock in quadruple zeta, MP2's correlation extrapolated from triple and quadruple zeta (both by PySCF), and Psi4's DLPNO-CCSD(T) less its local MP2 in triple zeta, with its normal cut-offs, but for a tight one on pairs and looser ones on triples. The bases are jun-cc-pV(n+d)Z for H, B to F and Al to Cl, cc-pwCVnZ for the d block, and aug-cc-pwCVnZ less its highest diffuse shell for the heavier p block, with core potentials from Cu on. The d block's outer cores and the heavier p block's d shells are correlated, and other cores are frozen. On 14 small reactions of ours, the local approximation was 0.014 eV (0.6% of their mean size) from canonical CCSD(T) on average, and at most 0.04 eV (3%), and bound every complex a little too weakly. ", "water": "With outer waters, a water molecule's chemical potential is the step from (H₂O)₁₂ to (H₂O)₁₃, by the means of about 16 searches of each. Without them, it's that of one molecule in the continuum, at 55.34 mol/L.", "properties": "Charges, spins and Wiberg's bond orders are of ωB97M-V's orbitals in SMD, in intrinsic atomic orbitals that are built on the free atoms' Hartree–Fock orbitals. The frontier levels are that calculation's too, where the lowest empty one is often a diffuse state, and the dipole is about the centre of mass.", "tests": "Of 464 species that were searched again with twice the starts, 13 came out over 14 kJ/mol lower with outer waters, which is 2.5 powers of ten in a constant, and 13 as much higher. The largest fall was 25 kJ/mol. Of 925 searches of outer waters on ions that had several, 1 ended over 25 kJ/mol above their middle one, or the lower of two. Such a stray is left out, but wouldn't be noticed in a complex with a ligand, which nearly always has only one. In 189 reactions with no outer waters, ωB97M-V/def2-QZVPPD was 2.9 kJ/mol from the main method on average (4.2% of their free energies' mean size). In 189 reactions with no outer waters, ωB97M-V by Psi4 was 0.9 kJ/mol from the main method on average (1.3% of their free energies' mean size).", "runs": "The runs below include those on rival forms, whose warnings needn't apply to the forms that are used."}, "results": [{"model": "with 12 outer waters", "equation": "[Zr(OH)₄(H₂O)₂] + C₂H₄O₃ ⇌ [Zr(C₂H₂O₃)(OH)₂(H₂O)₃] + H₂O", "known_error": "We found too few measured constants of this sort to check it. As a rough guide, this is the check of our binding constants. Against 553 binding constants that were measured, or follow from measured constants, ωB97M-V's values with 12 outer waters were 2.5 powers of ten off on average (50% of their mean size), with a mean error of +1.8.", "scatter": "Independent searches of one solute's outer waters scatter by about 6 kJ/mol, which here is a standard deviation of about 1.3 in the value.", "log₁₀ K of exchange": {"ωB97M-V": 10.3, "PBE0-D3(BJ)": 9.5, "r²SCAN-D4": 9.7, "CCSD(T)": 10.9}, "agreement": "The 4 methods agree in sign, and span 1.4, or 14% of ωB97M-V's value. They share the structures and the model of the water, whose errors aren't in that spread."}, {"model": "with no outer waters", "equation": "[Zr(OH)₄(H₂O)₂] + C₂H₄O₃ ⇌ [Zr(C₂H₂O₃)(OH)₂(H₂O)₃] + H₂O", "known_error": "We found too few measured constants of this sort to check it. As a rough guide, this is the check of our binding constants. Against 553 binding constants that were measured, or follow from measured constants, ωB97M-V's values with no outer waters were 9.3 powers of ten off on average (185% of their mean size), with a mean error of +9.3.", "log₁₀ K of exchange": {"ωB97M-V": 5.8, "PBE0-D3(BJ)": 5.3, "r²SCAN-D4": 6.1, "LC-ωPBE-D3(BJ)": 5.5, "CCSD(T)": 6.4}, "agreement": "The 5 methods agree in sign, and span 1.1, or 19% of ωB97M-V's value. They share the structures and the model of the water, whose errors aren't in that spread.", "in_another_continuum": {"ωB97M-V in C-PCM": 4.8}}], "free_energy's_parts_kJ_per_mol": {"ωB97M-V energy in a vacuum": -34.6, "ωB97M-V SMD solvation": -30.2, "B3LYP-D4 nuclear motion, with spin and symmetry": 31.5, "total with no outer waters": -33.3, "ωB97M-V change to the model with outer waters": -25.6, "total with 12 outer waters": -58.8}, "species": [{"species": "[Zr(OH)₄(H₂O)₂]", "spin": "singlet", "coordination_number": 6, "shape": "distorted octahedral", "opposite_each_other": ["H₂O and OH", "H₂O and OH", "OH and OH"], "bonds_to_the_centre": [{"donor": "OH", "B3LYP-D4_lengths_Å": [2.015, 2.015, 2.033, 2.061], "ωB97M-V_bond_orders": [0.83, 0.83, 0.79, 0.7]}, {"donor": "H₂O", "B3LYP-D4_lengths_Å": [2.362, 2.386], "ωB97M-V_bond_orders": [0.27, 0.25]}], "ωB97M-V_charges_e": {"Zr": 1.71, "H₂O, on average": 0.15, "OH, on average": -0.51}, "most_positive_proton": {"on": "O", "ωB97M-V_charge_e": 0.434, "B3LYP-D4_bond_length_Å": 0.97}, "ωB97M-V_levels_eV": {"highest filled": -10.62, "lowest empty": 0.563}, "ωB97M-V_dipole_D": 12.21, "ωB97M-V_SMD_solvation_energy_kJ_per_mol": -176.8, "CCSD_T1_diagnostic": 0.0161, "B3LYP-D4_zero_point_energy_kJ_per_mol": 250.1, "symmetry_number": 2, "searched": {"relaxations by the learned potential": 264, "constitutions ranked by DFT": 14, "forms that DFT began to relax": 6}, "other_forms": [{"form": "[Zr(OH)₄(H₂O)]", "spin": "singlet", "shape": "trigonal bipyramidal", "donors": {"OH": 4, "H₂O": 1}, "free_energy_above_it_with_no_outer_waters_kJ_per_mol": {"ωB97M-V": 7.4, "PBE0-D3(BJ)": 0.7, "r²SCAN-D4": 7.3, "LC-ωPBE-D3(BJ)": 3.1}}, {"form": "[Zr(OH)₄(H₂O)₃]", "spin": "singlet", "shape": "capped octahedral", "donors": {"H₂O": 3, "OH": 4}, "free_energy_above_it_with_no_outer_waters_kJ_per_mol": {"ωB97M-V": 27.1, "PBE0-D3(BJ)": 32.0, "r²SCAN-D4": 24.3, "LC-ωPBE-D3(BJ)": 34.2}}], "its_clusters_with_outer_waters": [{"hydrogen_bonds_given_to_the_outer_waters": 7, "hydrogen_bonds_taken_from_them": 5, "ωB97M-V_charge_on_them_e": 0.01, "B3LYP-D4_bonds_to_the_centre_Å": {"OH": [2.018, 2.043, 2.054, 2.1], "H₂O": [2.294, 2.315]}, "ωB97M-V_chemical_potential_less_that_with_no_outer_waters_kJ_per_mol": -18.4}, {"hydrogen_bonds_given_to_the_outer_waters": 7, "hydrogen_bonds_taken_from_them": 4, "ωB97M-V_charge_on_them_e": 0.1, "B3LYP-D4_bonds_to_the_centre_Å": {"OH": [2.018, 2.028, 2.04, 2.074], "H₂O": [2.307, 2.366]}, "ωB97M-V_chemical_potential_less_that_with_no_outer_waters_kJ_per_mol": -4.7}, {"hydrogen_bonds_given_to_the_outer_waters": 8, "hydrogen_bonds_taken_from_them": 7, "ωB97M-V_charge_on_them_e": -0.05, "B3LYP-D4_bonds_to_the_centre_Å": {"OH": [2.003, 2.031, 2.077, 2.115], "H₂O": [2.304, 2.339]}, "ωB97M-V_chemical_potential_less_that_with_no_outer_waters_kJ_per_mol": -9.5}]}, {"species": "C₂H₄O₃", "spin": "singlet", "the_ligands'_movable_protons_are_on": {"alcohol O": 1, "carboxyl O": 1}, "most_positive_proton": {"on": "O", "ωB97M-V_charge_e": 0.424, "B3LYP-D4_bond_length_Å": 0.982}, "ωB97M-V_most_negative_donor's_charge_e": -0.62, "ωB97M-V_levels_eV": {"highest filled": -10.455, "lowest empty": 0.948}, "ωB97M-V_dipole_D": 5.84, "ωB97M-V_SMD_solvation_energy_kJ_per_mol": -55.4, "CCSD_T1_diagnostic": 0.0144, "B3LYP-D4_zero_point_energy_kJ_per_mol": 174.5, "symmetry_number": 1, "searched": {"relaxations by the learned potential": 132, "constitutions ranked by DFT": 1, "forms that DFT began to relax": 4}, "its_clusters_with_outer_waters": [{"hydrogen_bonds_given_to_the_outer_waters": 2, "hydrogen_bonds_taken_from_them": 3, "ωB97M-V_charge_on_them_e": 0.04, "ωB97M-V_chemical_potential_less_that_with_no_outer_waters_kJ_per_mol": 9.9}, {"hydrogen_bonds_given_to_the_outer_waters": 2, "hydrogen_bonds_taken_from_them": 3, "ωB97M-V_charge_on_them_e": 0.03, "ωB97M-V_chemical_potential_less_that_with_no_outer_waters_kJ_per_mol": 11.9}, {"hydrogen_bonds_given_to_the_outer_waters": 2, "hydrogen_bonds_taken_from_them": 4, "ωB97M-V_charge_on_them_e": 0.0, "ωB97M-V_chemical_potential_less_that_with_no_outer_waters_kJ_per_mol": 14.1}]}, {"species": "[Zr(C₂H₂O₃)(OH)₂(H₂O)₃]", "spin": "singlet", "coordination_number": 7, "shape": "distorted pentagonal bipyramidal", "opposite_each_other": ["H₂O and OH", "H₂O and alcohol O of C₂H₂O₃"], "bonds_to_the_centre": [{"donor": "alcohol O of C₂H₂O₃", "B3LYP-D4_lengths_Å": [2.047], "ωB97M-V_bond_orders": [0.77]}, {"donor": "carboxyl O of C₂H₂O₃", "B3LYP-D4_lengths_Å": [2.208], "ωB97M-V_bond_orders": [0.44]}, {"donor": "OH", "B3LYP-D4_lengths_Å": [2.012, 2.053], "ωB97M-V_bond_orders": [0.84, 0.75]}, {"donor": "H₂O", "B3LYP-D4_lengths_Å": [2.317, 2.371, 2.407], "ωB97M-V_bond_orders": [0.3, 0.28, 0.26]}], "ωB97M-V_charges_e": {"Zr": 1.71, "C₂H₂O₃": -1.2, "OH, on average": -0.5, "H₂O, on average": 0.16}, "most_positive_proton": {"on": "O", "ωB97M-V_charge_e": 0.44, "B3LYP-D4_bond_length_Å": 0.971}, "ωB97M-V_levels_eV": {"highest filled": -9.685, "lowest empty": 0.579}, "ωB97M-V_dipole_D": 17.18, "ωB97M-V_SMD_solvation_energy_kJ_per_mol": -231.7, "CCSD_T1_diagnostic": 0.0167, "B3LYP-D4_zero_point_energy_kJ_per_mol": 374.2, "symmetry_number": 0.5, "searched": {"relaxations by the learned potential": 176, "constitutions ranked by DFT": 32, "forms that DFT began to relax": 9}, "other_forms": [{"form": "[Zr(C₂H₃O₃)(OH)₃(H₂O)]", "spin": "singlet", "shape": "octahedral", "donors": {"alcohol OH of C₂H₃O₃": 1, "carboxyl O of C₂H₃O₃": 1, "OH": 3, "H₂O": 1}, "the_ligands'_movable_protons_are_on": {"alcohol O, bound to the centre": 1}, "free_energy_above_it_with_no_outer_waters_kJ_per_mol": {"ωB97M-V": -11.1, "PBE0-D3(BJ)": -15.4, "r²SCAN-D4": -7.9, "LC-ωPBE-D3(BJ)": -17.5}}, {"form": "[Zr(C₂H₂O₃)(OH)₂(H₂O)₂]", "spin": "singlet", "shape": "octahedral", "donors": {"alcohol O of C₂H₂O₃": 1, "carboxyl O of C₂H₂O₃": 1, "OH": 2, "H₂O": 2}, "free_energy_above_it_with_no_outer_waters_kJ_per_mol": {"ωB97M-V": -9.6, "PBE0-D3(BJ)": -15.7, "r²SCAN-D4": -9.7, "LC-ωPBE-D3(BJ)": -15.4}}], "B3LYP-D4_harmonic_wavenumbers_cm⁻¹": "43 50 83 105 106 127 141 150 165 168 185 189 196 202 222 232 255 264 277 298 310 339 356 387 418 456 478 520 532 545 552 571 572 587 596 721 933 1018 1128 1238 1330 1369 1426 1560 1567 1574 1649 2992 3037 3740 3745 3746 3819 3822 3824 3824 3826", "B3LYP-D4_atoms_Å": "Zr 0.000 0.000 0.000; O 1.245 -1.349 -0.906; C 2.203 -0.984 -1.853; C 2.014 0.474 -2.261; O 1.090 1.081 -1.587; O 2.695 1.006 -3.145; H 3.234 -1.088 -1.460; H 2.143 -1.612 -2.762; O 1.212 0.232 1.588; O -0.333 2.340 0.187; O -1.066 -1.703 0.420; O -1.660 0.362 -1.576; O -1.781 0.551 1.522; H -2.385 1.276 1.294; H -0.305 2.732 1.075; H -2.575 0.134 -1.345; H -0.769 -2.509 -0.024; H 1.076 0.896 2.279; H 0.338 2.809 -0.337; H -2.339 -0.236 1.635; H -1.698 1.219 -2.030", "forms_compared_with_outer_waters": {"about": "Each is from its own search, and as DFT left it. Their free energies are by ωB97M-V and the learned potential's vibrations, and are unsure by about 10 kJ/mol. ", "forms": [{"form": "[Zr(C₂H₂O₃)(OH)₂(H₂O)₃]", "spin": "singlet", "shape": "pentagonal bipyramidal", "donors": {"alcohol O of C₂H₂O₃": 1, "carboxyl O of C₂H₂O₃": 1, "OH": 2, "H₂O": 3}, "free_energy_kJ_per_mol": 0}, {"form": "[Zr(C₂H₂O₃)(OH)₂(H₂O)₂]", "spin": "singlet", "shape": "octahedral", "donors": {"alcohol O of C₂H₂O₃": 1, "carboxyl O of C₂H₂O₃": 1, "OH": 2, "H₂O": 2}, "free_energy_kJ_per_mol": 15}, {"form": "[Zr(C₂H₃O₃)(OH)₃(H₂O)]", "spin": "singlet", "shape": "octahedral", "donors": {"alcohol OH of C₂H₃O₃": 1, "carboxyl O of C₂H₃O₃": 1, "OH": 3, "H₂O": 1}, "the_ligands'_movable_protons_are_on": {"alcohol O, bound to the centre": 1}, "free_energy_kJ_per_mol": 28}]}, "its_clusters_with_outer_waters": [{"hydrogen_bonds_given_to_the_outer_waters": 7, "hydrogen_bonds_taken_from_them": 6, "ωB97M-V_charge_on_them_e": 0.06, "B3LYP-D4_bonds_to_the_centre_Å": {"alcohol O of C₂H₂O₃": [2.088], "carboxyl O of C₂H₂O₃": [2.181], "OH": [2.03, 2.097], "H₂O": [2.242, 2.338, 2.359]}, "ωB97M-V_chemical_potential_less_that_with_no_outer_waters_kJ_per_mol": -33.5}], "the_first_cluster's_B3LYP-D4_atoms_Å": "Zr 0.000 0.000 0.000; O 0.750 -1.678 -0.991; C 1.842 -1.610 -1.864; C 2.223 -0.154 -2.086; O 1.614 0.667 -1.306; O 3.046 0.203 -2.948; H 2.731 -2.132 -1.458; H 1.615 -2.072 -2.842; O 1.088 -0.463 1.651; O 0.577 2.205 0.608; O -1.672 -1.266 0.000; O -1.082 1.039 -1.666; O -1.524 0.918 1.517; H -2.136 1.619 1.179; H 0.672 2.243 1.591; H -2.066 0.984 -1.667; H -1.575 -2.041 -0.571; H 1.211 0.217 2.341; H 1.419 2.589 0.234; H -2.111 0.237 1.931; H -0.772 1.853 -2.160; O -3.663 0.404 -1.049; H -3.097 -0.256 -0.581; H -3.706 1.174 -0.447; O 0.370 -4.072 0.157; H -0.554 -4.322 0.002; H 0.481 -3.196 -0.309; O -0.854 0.583 4.898; H -1.739 0.943 4.734; H -0.925 -0.374 4.662; O -1.124 -2.086 4.213; H -1.317 -2.717 4.922; H -0.391 -2.493 3.671; O 2.766 3.419 -0.365; H 2.700 4.371 -0.198; H 2.750 3.327 -1.349; O -0.207 3.234 -2.869; H -0.383 3.800 -2.089; H 0.772 3.171 -2.949; O 0.947 1.867 3.307; H 0.289 1.447 3.918; H 1.638 2.249 3.868; O 0.896 -2.935 2.661; H 0.652 -3.450 1.858; H 1.036 -2.016 2.304; O -1.066 4.196 -0.373; H -0.474 3.537 0.064; H -0.871 5.044 0.053; O -2.996 -1.244 2.333; H -2.573 -1.477 1.467; H -2.400 -1.623 3.018; O -3.247 2.773 0.497; H -3.787 3.254 1.142; H -2.579 3.420 0.162; O 2.580 2.920 -3.070; H 3.116 3.367 -3.742; H 2.829 1.961 -3.104"}], "run_times": ["a search by a learned potential (OrbMol-v2, with a cheap continuum), with single points by B3LYP-D4 in C-PCM water in PySCF, 3 runs (3 to 21 atoms): 18 to 189 s each on 8 vCPUs (AMD EPYC).", "relaxation of the likeliest forms by B3LYP-D4 in C-PCM water, in PySCF, 2 runs (18 to 24 atoms): 296 to 647 s each on 8 vCPUs (AMD EPYC, Intel Xeon).", "a search by a learned potential (OrbMol-v2, with a cheap continuum), with single points and forces by B3LYP-D4 in C-PCM water in PySCF, 2 runs (21 to 27 atoms): 198 to 795 s each on 8 vCPUs (AMD EPYC, Intel Xeon).", "relaxation of the likeliest forms by B3LYP-D4 in C-PCM water, in PySCF, 2 runs (3 to 9 atoms): 17 to 101 s each on 4 vCPUs (AMD EPYC).", "vibrations by B3LYP-D4 in C-PCM water, in PySCF, 3 runs (3 to 12 atoms): 5 to 289 s each on 4 vCPUs (AMD EPYC).", "def2-TZVPD single points in PySCF, in four functionals in SMD water, and in ωB97M-V also in C-PCM and a vacuum, 13 runs (3 to 21 atoms): 11 to 691 s each on 4 vCPUs (AMD EPYC).", "vibrations by B3LYP-D4 in C-PCM water, in PySCF, 5 runs (15 to 21 atoms): 212 to 459 s each on 16 vCPUs (AMD EPYC).", "a search for forms with more bound waters by a learned potential (OrbMol-v2, with a cheap continuum), with single points by B3LYP-D4 in C-PCM water in PySCF, 2 runs (21 to 24 atoms): 81 to 131 s each on 8 vCPUs (AMD EPYC, Intel Xeon).", "a search of outer waters by a learned potential (OrbMol-v2, with a cheap continuum), 9 runs (45 to 57 atoms): 697 to 1,482 s each on 32 vCPUs (AMD EPYC).", "relaxation with outer waters by B3LYP-D4 in C-PCM water, in PySCF, 15 runs (45 to 57 atoms): 409 to 1,591 s each on 16 vCPUs (AMD EPYC, Intel Xeon).", "a search of outer waters by a learned potential (OrbMol-v2, with a cheap continuum), with a closed-shell stand-in for the centre, 6 runs (51 to 57 atoms): 748 to 1,561 s each on 32 vCPUs (AMD EPYC, Intel Xeon).", "vibrations with outer waters by B3LYP-D4 in C-PCM water, in PySCF, 12 runs (45 to 57 atoms): 1,393 to 2,907 s each on 32 vCPUs (AMD EPYC, Intel Xeon).", "def2-TZVPD single points in PySCF, in three functionals in SMD water, 6 runs (45 to 51 atoms): 509 to 1,027 s each on 16 vCPUs (AMD EPYC, Intel Xeon).", "def2-TZVPD single points in PySCF, in three functionals in SMD water, 3 runs (54 to 57 atoms): 695 to 798 s each on 32 vCPUs (AMD EPYC, Intel Xeon)."]}